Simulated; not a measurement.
{"formula": "MgAu6Zn12", "space_group": "R-3", "property": "Bader charges", "method": {"name": "r²SCAN, with Bader's analysis of the density", "program": "our DFT code", "known_error": "In our tests on over 100 crystals, our DFT code's and VASP's mean charges of an element differed by 0.01 e in the median, and by about 0.3 e at most, in perchlorates, where our DFT code's match a calculation with all the electrons."}, "notes": ["Sites are numbered by element in the order of the structure's list, and are given only where an element's atoms differ by 0.05 e or more.", "A Bader charge is not an oxidation state: in a salt it's usually smaller, and in an alloy it also counts how the atoms share the space.", "Our own script averages the atoms' charges, and gives any maximum of the density on a bond between two like atoms of a non-metal or metalloid to those atoms.", "Electrons between the atoms, as in an electride, count as an atom's unless the density has a maximum there.", "The values leave out spin–orbit coupling."], "structure": {"cell": {"a": 9.376, "c": 11.88}, "sites": [["Mg", "3a", 0, 0, 0], ["Au", "18f", 0.0188, 0.4224, 0.7179], ["Zn", "18f", 0.0551, 0.8422, 0.4143], ["Zn", "18f", 0.0619, 0.1826, 0.7982]], "relaxed_in": "r²SCAN", "starting_structure": "a calculated one from the Alexandria database"}, "values": {"mean_charges_e": {"Mg": 1.62, "Au": -0.92, "Zn": 0.33}, "charges_of_unlike_sites_e": {"Zn1": 0.42, "Zn2": 0.24}, "mean_basin_volumes_Å3": {"Mg": 5.2, "Au": 21.8, "Zn": 13.8}}, "ground_state": {"method": "r²SCAN", "program": "our DFT code", "energy_above_hull_meV_per_atom": 46, "magnetic_order": "none"}, "run_times": {"this_property": ["Our DFT code, r²SCAN single point with Bader charges (19 atoms, 324 k-points): 34 s on 16 vCPUs (Intel Xeon)."]}}